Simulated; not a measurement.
{"formula": "Ag5Co3F12", "space_group": "P-62m", "property": "band gap", "method": {"name": "HSE06, without phonons or spin–orbit coupling", "program": "dft", "known_error": "In our tests HSE06 and r²SCAN disagreed on which magnets are half-metals, as on Co₂MnSi and Co₂FeSi, and we have no test of one spin's gap against measurement."}, "notes": ["HSE06 exaggerates a metal's splitting of the spins, and can make a half-metal of one that really has no such gap, or no moments.", "The calculation keeps the crystal's symmetry, so it could miss a gap that needs orbitals or charges to order, or atoms to pair.", "The remaining notes are on the crystal's structure and ground state.", "r²SCAN+U can choose the wrong magnetic order, or give one to a crystal that really has none."], "caution": "The crystal's structure or ground state is in some doubt; see the notes after the results.", "values": {"band_gap_eV": 0.0, "gap_of_one_spin_eV": 3.3, "sizes_of_the_largest_moments_within_atomic_spheres_μB": {"Co": 2.85}}, "structure": {"cell": {"a": 9.888, "c": 3.153}, "sites": [["Ag", "2c", "1/3", "2/3", 0], ["Ag", "3f", 0.2783, 0, 0], ["Co", "3g", 0.658, 0, 0.5], ["F", "3f", 0.5292, 0, 0], ["F", "3f", 0.7923, 0, 0], ["F", "6k", 0.2174, 0.4455, 0.5]], "relaxed_in": "r²SCAN+U (U = 2.3 eV on Co)", "starting_structure": "a calculated one from the Alexandria database"}, "ground_state": {"method": "r²SCAN+U", "program": "dft", "energy_above_hull_meV_per_atom": 11, "band_gap_eV": 0.0, "magnetic_order": "ferromagnetic", "kind_of_order_is_decided_in_this_method": false}, "notes_on_the_results": {"notes": ["It is a half-metal in HSE06: the majority spin has a gap of 3.30 eV, with the Fermi level about 0.8 eV above the gap's lower edge.", "In r²SCAN+U it is a half-metal too.", "The remaining notes are on the crystal's structure and ground state.", "The magnetic order is undecided, since the lowest states are too close to rank with confidence.", "The crystal comes out as a metal with its U, which suits insulators: a U favours moments, and an order of charges or orbitals that would open a gap can be missed."]}, "run_times": {"this_property": ["HSE06 single point with band energies (20 atoms, 70 k-points, bands at 10 k-points, spin-polarised): 6.8 min on 16 vCPUs (AMD EPYC).", "HSE06 single point with band energies (20 atoms, 70 k-points, bands at 10 k-points, spin-polarised): 4.3 min on 32 vCPUs (AMD EPYC).", "PBEsol+U single point, 2 runs (20 atoms, 15 k-points, spin-polarised): 25 to 46 s each on 4 vCPUs.", "PBEsol+U search for the lowest filling of the orbitals (20 atoms, 15 k-points, spin-polarised, light settings): 18 min on 4 vCPUs (Intel Xeon).", "Together these used 5.4 vCPU-hours."]}}